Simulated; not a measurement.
{"formula": "Zn3WN4", "space_group": "Pmn2_1", "property": "point defect", "of": {"defect": "Zn vacancy", "site": ["Zn", "2a", 0, 0.1676, 0]}, "method": {"name": "r²SCAN supercell at one k-point, searched from several starting structures in PBEsol, corrected for its size, and set against HSE06's band edges", "program": "VASP 6.6.1, with our DFT code for the band edges and the permittivity, and pydefect 0.10.1 for the correction", "known_error": "This sort of defect wasn't checked systematically, but donors' levels deeper than 0.1 eV were 0.4 eV from measured ones on average, and anion vacancies' 0.6 eV, and localised holes were up to 0.8 eV too deep; formation energies were 0.5 eV off for Schottky and Frenkel pairs, nearly all in halides, and a like calculation of neutral oxygen vacancies was 0.8 eV off."}, "notes": ["At a charge of 0 or above, the vacancy's holes can bond the anions around it in many ways. So further starting structures brought those anions together, or moved one towards the empty site. The most promising new structures, if any, were also relaxed in r²SCAN, and count where it finds them clearly lower. A still lower one isn't ruled out.", "The remaining notes are on the crystal's structure and ground state.", "The gap in r²SCAN is typically 20 to 30% too narrow, by our tests."], "caution": "Some of these results are doubtful; see the notes after them.", "structure": {"cell": {"a": 6.514, "b": 5.634, "c": 5.309}, "sites": [["Zn", "2a", 0, 0.1676, 0], ["Zn", "4b", 0.2487, 0.3324, 0.4993], ["W", "2a", 0, 0.83, 0.5], ["N", "2a", 0, 0.1433, 0.6163], ["N", "2a", 0, 0.8292, 0.1498], ["N", "4b", 0.2366, 0.6735, 0.6159]], "relaxed_in": "r²SCAN", "starting_structure": "a calculated one from the Materials Project"}, "values": {"host_band_gap_eV": 3.84, "stable_charges": [0, -1, -2], "further_charges_may_be_stable": true, "transition_levels": [{"charges": "0/-1", "above_valence_band_eV": null, "below_conduction_band_eV": null}, {"charges": "-1/-2", "above_valence_band_eV": 0.76, "below_conduction_band_eV": 3.08, "kind": "hole localised at the defect"}], "formation_energy_with_fermi_level_at_valence_band_top_eV": {"0": null, "-1": 5.97, "-2": 6.73}, "formation_energy_with_fermi_level_in_mid_gap_eV": 2.89, "growth_for_these_energies": {"chemical_potentials_from_elements_at_0_K_eV": {"Zn": 0.0}, "in_equilibrium_with": ["elemental Zn", "solid W₂N₃ from the Materials Project"]}, "unpaired_electrons": {"-1": 1, "-2": 0}}, "ground_state": {"method": "r²SCAN", "program": "our DFT code", "energy_above_hull_meV_per_atom": 0, "magnetic_order": "none"}, "notes_on_the_results": {"notes": ["Charges from +4 to −2 were calculated, in a supercell of 64 atoms whose images lie 10.1 Å apart. There, at one mean-value k-point, away from Γ, VASP relaxed 44 defect structures with PBEsol, and then, with r²SCAN, the best at each charge that the defect held. A relaxation stops, often at its first step in the second functional, once it is predicted to gain under 4 meV more in the first or 8 meV in the second, and that gain is counted. One that runs out of steps may have up to 50 meV left. The size correction (after Kumagai and Oba) uses a static permittivity of 11.4 to 13.6 by axis. Of two sites it is on the one that is lowest at a charge of −2, by 0.09 eV in PBEsol. Its other charges were started only there, and on another site its levels may differ.", "Aligned by the mean electrostatic potential, HSE06's valence-band top lies 0.57 eV below r²SCAN's, and its conduction-band bottom 0.25 eV above r²SCAN's, whose gap is 3.02 eV with the supercell's settings. These values leave out spin–orbit coupling, which hardly changes the ground state's gap. Unless it is said below, a deep level stays put while those edges move, so its depth changes by that edge's shift.", "The level (0/−1) isn't given: a further hole may well be held like the one before it, but this method can't show how deeply. At the level (−1/−2) the hole is localised on and around one N (one with 1 W and 2 Zn neighbours). Its energy is taken from the orbital that it empties, in the distorted cell with that orbital filled, since r²SCAN would spread it out, and moves with the valence-band top from r²SCAN to HSE06. In our tests holes that spread this far over their neighbours came out 0.2 to 0.3 eV too deep in a cell of the usual size. It isn't known whether the defect can turn positive.", "At a charge of −2, its 4 nearest N (at first 2.03 to 2.07 Å away) move about 0.2 Å outwards. At a charge of −1 the defect has the localised hole. 35% of its orbital is on one N, with 19% on another N nearby. The first N's bond to W, of 1.81 Å, lengthens by 0.05 Å, and its 2 bonds to Zn, of 1.98 Å, lengthen by 0.01 Å.", "At a charge of 0 it or the atoms near it can rearrange, but the best such structure that was found misses being stable by 0.32 eV where it comes nearest: one N atom nearby moves 1.0 Å, and then has 1 N at 1.45 Å, while one other N atom moves 0.9 Å.", "By these energies the crystal can't form from N₂ at 1000 K and 1 bar (−1.03 eV for N), so the growth that needs the least of that gas is taken, whether or not it is the best.", "The following capture's numbers are only for information, and aren't settled, since the carrier is loosely trapped, and in GaN such a one's emission came out 0.8 eV too low. At a charge of −1 the defect can capture an electron from the conduction-band bottom, which frees 3.08 eV. The atoms then move, by 1.4 amu^½ Å in mass-weighted distance, and give 0.39 eV to phonons, so the emission peaks at 2.68 eV. Of that relaxation, 0.18 eV is the correction for the cell's size, mostly for the ions' polarisation beyond it. The motion and its forces are only those within the cell. By the forces that set off that motion, the phonons' mean energy is 63 meV, and so the Huang–Rhys factor is 6.2. That makes the band 0.37 eV wide at half its height in the cold, and 0.41 eV at 300 K. The two states' parabolas cross 4.6 eV up, which is the classical barrier to capture without light. Any error in HSE06's gap passes into these energies.", "These further numbers aren't settled. States at a charge of +4, +2 and +1 aren't counted, since this method can't put a further, loosely held hole on the same footing as the trapped first one. If they are counted, then by r²SCAN's own states, at +4, +3, +2, +1, 0, −1 and −2, without the trapped one, (+4/+2) lies 0.33 eV above the valence-band top, (+2/+1) lies 0.47 eV above the valence-band top, (+1/−2) lies 0.60 eV above the valence-band top and the metastable (0/−1) lies 1.32 eV below the conduction-band bottom.", "With the Fermi level at the valence-band top, W on Zn's site and a distant vacancy of W together cost 6.7 eV less, so there this vacancy may turn into such a pair. With the Fermi level at the valence-band top, N on Zn's site and a distant vacancy of N together cost 2.5 eV less, so there this vacancy may turn into such a pair.", "These numbers aren't settled, and are only for information. With the Fermi level at the valence-band top, the formation energy came out at 5.85 eV or less at a charge of 0. A bound isn't a run's energy, but that of the next charge with a weakly bound carrier added.", "With the Fermi level less than 0.48 eV below the conduction-band bottom its energy is below zero, so it would form until it had pushed the Fermi level back.", "Only the nearest neighbours are listed, so longer bonds may be left out. HSE06 often makes so wide a gap too narrow, by a few tenths of an eV or, in the widest, by over 2 eV, so levels may lie further from one edge or both than is given, and one just inside the true gap may be missed. The edges' error also passes into the formation energies of charged states, and of those with a shallow or localised carrier."]}, "run_times": {"this_property": ["Our DFT code, r²SCAN single point (16 atoms, 48 k-points): 11 s on 4 vCPUs (AMD EPYC).", "Our DFT code, HSE06 single point with band energies (16 atoms, 54 k-points, bands at 6 k-points): 1.8 min on 16 vCPUs (AMD EPYC).", "Our DFT code, r²SCAN single point with band energies (16 atoms, 108 k-points, bands at 4 k-points): 21 s on 4 vCPUs (AMD EPYC).", "Our DFT code, r²SCAN DFPT Γ-point phonons, permittivity and Born charges with their ground state (16 atoms, 48 k-points, further k-points of its own for the field's response): 45 s on 16 vCPUs (AMD EPYC).", "pydefect, finite-size charge corrections, 51 runs: 2 to 4 s each on 4 vCPUs, summing to 2.1 min.", "Its runs, timed or not, include those on the perfect crystal, and any on an element, but not those behind its hull of competing phases."]}}